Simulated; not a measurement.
{"material": "Hf₃Si₂ on O-terminated diamond(110)", "family": "contacts to diamond", "design": {"semiconductor": "diamond", "face": "(110)", "contact": "Hf3Si2", "termination": "O"}, "name": "Hf₃Si₂ on O-terminated diamond(110)", "semiconductor": "diamond", "semiconductor_face": "(110)", "contact": "Hf3Si2", "contact_structure": "U₃Si₂ type", "contact_space_group": "P4/mbm", "spin": "none, so any magnetic order is left out", "terminating_element": "O", "segregated_element": null, "method": "Periodic cells of alternating semiconductor and contact, each with two interfaces and its own orientation of the contact, which takes the strain. The learned potential PET-MAD chose each cell's endings and arrangement. Our DFT code then relaxed all but the semiconductor's middle in r²SCAN (PAW, 480 eV). A barrier joins r²SCAN's Fermi level to the bulk's HSE06 band edges through the electrostatic potential in that middle, with spin–orbit coupling in the valence edge. It and the interface energy are means of the cell's two interfaces. The interface energy is against the bulk semiconductor and the strained contact, whose strain energy is the learned potential's, at the chemical potentials given, which are in the middle of any range that is left free, and against the pure element for any added atoms. That with no reservoir has each cell at the potentials that favour it least, of those that the two crystals allow. A relaxation has settled once its forces are under 0.12 eV/Å and the next step promises under 0.03 eV, or once they are under 0.35 eV/Å and two steps have gained under 0.03 eV.", "check_against_measurements": {"summary": "This method failed its comparison with measurements on such contacts. Against published hole barriers of 38 contacts on bare or terminated diamond, it was 0.62 eV off (root mean square), and 0.31 eV too high on average. The difference between two contacts or terminations was 0.66 eV off, which ties with the 0.67 eV of predicting none. Compounds and interface energies are unchecked. That comparison came before terminated faces were made to keep their order, and a rerun of most of those cases was no better. The calculated gap is 5.30 eV, against a measured 5.47 (as quoted by Baumann and Nemanich, Journal of Applied Physics 83, 2072, 1998). So these values are this method's, and aren't known to be a real contact's.", "properties": {}}, "notes": ["with one cell, the barrier is that of the arrangement found, and another search could give a different one", "the interface energy includes the added atoms' binding, against their own gas or crystal, so it can be negative", "every interface is clean and at 0 K; the search lets the outer 3 to 4 Å of each crystal mix, which for a reactive metal can take up most or all of the contact, as that may be only 11 Å thick", "the search is short and can miss the lowest arrangement, and the barriers have no image lowering or band bending", "the k-mesh is shifted to leave out the zone's centre, so states at a band's very edge aren't sampled; a negative barrier means that the Fermi level lies in the band, and its size is rough", "VASP supplied the band edges' small steps from the k-mesh to the true extrema, and the spin–orbit shift", "each face has one terminating atom for each of its outer atoms, and the search favoured arrangements that keep that layer on it under the contact"], "caution": "Some of these results are doubtful; see the notes after them.", "electron_barrier_eV": 3.09, "hole_barrier_eV": 2.21, "hse06_band_gap_eV": 5.3, "interface_energy_J_per_m2": -2.99, "interface_energy_with_no_reservoir_J_per_m2": -2.73, "values_are": "means over the cells", "cells_without_a_result": 0, "barrier_standard_error_eV": 0.52, "barrier_standard_error_is": "from the 0.52 eV by which such a contact's cells usually scatter", "chemical_potentials_against_the_elements_eV": {"C": 0.0, "Hf": -0.7, "Si": -1.05}, "cells": [{"contact_face": "(100)", "contact_strains_percent": [3.2, 1.7], "area_angstrom2": 53.8, "formula": "C180Hf28O24Si17", "electron_barrier_eV": 3.09, "hole_barrier_eV": 2.21, "interface_energy_J_per_m2": -2.99, "k_mesh": [4, 4, 1], "largest_force_eV_per_angstrom": 0.311, "relaxation_settled": true, "thickest_mixed_layer_angstrom": 0.0, "contact_atoms": 45, "contact_atoms_over_3.6_angstrom_from_the_semiconductors": 36, "structure_from_the_learned_potential": {"lattice_angstrom": [[0.0, 7.121, 0.0], [-7.553, 0.0, 0.0], [-1.449, 2.517, 37.954]], "species": ["Si", "Si", "Hf", "Hf", "Si", "Si", "O", "Hf", "Hf", "Hf", "Hf", "O", "O", "O", "O", "O", "O", "O", "O", "O", "O", "O", "C", "C", "C", "C", "C", "C", "C", "C", "C", "C", "C", "C", "C", "C", "C", "C", "C", "C", "C", "C", "C", "C", "C", "C", "C", "C", "C", "C", "C", "C", "C", "C", "C", "C", "C", "C", "C", "C", "C", "C", "C", "C", "C", "C", "C", "C", "C", "C", "C", "C", "C", "C", "C", "C", "C", "C", "C", "C", "C", "C", "C", "C", "C", "C", "C", "C", "C", "C", "C", "C", "C", "C", "C", "C", "C", "C", "C", "C", "C", "C", "C", "C", "C", "C", "C", "C", "C", "C", "C", "C", "C", "C", "C", "C", "C", "C", "C", "C", "C", "C", "C", "C", "C", "C", "C", "C", "C", "C", "C", "C", "C", "C", "C", "C", "C", "C", "C", "C", "C", "C", "C", "C", "C", "C", "C", "C", "C", "C", "C", "C", "C", "C", "C", "C", "C", "C", "C", "C", "C", "C", "C", "C", "C", "C", "C", "C", "C", "C", "C", "C", "C", "C", "C", "C", "C", "C", "C", "C", "C", "C", "C", "C", "C", "C", "C", "C", "C", "C", "C", "C", "C", "C", "C", "C", "C", "C", "C", "C", "C", "C", "O", "O", "O", "O", "O", "O", "O", "O", "O", "O", "O", "Si", "Hf", "Hf", "Hf", "O", "Hf", "Si", "Si", "Hf", "Hf", "Si", "Si", "Hf", "Hf", "Hf", "Hf", "Si", "Si", "Hf", "Hf", "Si", "Si", "Hf", "Hf", "Hf", "Hf", "Si", "Si", "Hf", "Hf", "Si", "Si", "Hf", "Hf", "Hf", "Hf"], "cartesian_positions_angstrom": [[-7.544, 1.437, -14.16], [-3.761, 1.494, -14.015], [-3.872, 4.128, -13.219], [-7.431, 4.126, -13.135], [-3.775, 6.785, -12.409], [-7.528, 6.732, -12.376], [0.048, 1.059, -11.423], [-5.344, 1.686, -10.896], [-2.071, 1.576, -10.786], [-2.176, 5.166, -10.766], [-5.386, 5.171, -10.722], [-2.379, 3.391, -9.774], [-5.295, 7.044, -9.767], [-5.109, 3.386, -9.717], [-2.379, 6.93, -9.746], [-3.776, 1.607, -9.451], [-3.786, 5.238, -9.347], [-7.282, 3.001, -9.305], [-6.568, 1.745, -9.224], [-1.044, 5.223, -9.189], [-6.435, 5.268, -9.111], [-1.232, 1.611, -9.116], [-5.132, 0.123, -8.314], [-2.47, 3.619, -8.286], [-5.034, 3.639, -8.251], [-2.524, 0.024, -8.269], [-3.805, 0.892, -8.273], [-3.757, 4.466, -8.21], [-1.189, 4.44, -8.117], [-6.423, 0.894, -8.058], [-1.255, 0.812, -8.074], [-7.49, 3.575, -8.035], [-6.298, 4.489, -8.039], [-0.028, 0.045, -7.936], [-2.513, 2.649, -7.001], [-5.038, 2.653, -6.994], [-3.78, 1.785, -6.995], [-5.044, 6.239, -6.982], [-2.528, 6.2, -6.998], [-3.779, 5.344, -6.954], [-1.259, 5.328, -6.88], [-6.306, 1.795, -6.863], [-0.006, 6.213, -6.861], [-1.273, 1.769, -6.862], [-0.006, 2.655, -6.864], [-6.28, 5.364, -6.848], [-2.525, 3.563, -5.698], [-3.774, 0.895, -5.704], [-5.025, 0.011, -5.69], [-5.035, 3.565, -5.692], [-3.784, 4.452, -5.68], [-2.526, -0.002, -5.697], [-1.266, 4.445, -5.646], [-6.287, 0.885, -5.634], [0.0, 3.565, -5.625], [-1.276, 0.887, -5.632], [-6.285, 4.462, -5.628], [-0.008, -0.002, -5.606], [-2.53, 2.67, -4.42], [-5.025, 2.672, -4.419], [-3.777, 1.775, -4.423], [-5.026, 6.231, -4.414], [-3.773, 5.341, -4.412], [-2.521, 6.231, -4.419], [-0.003, 2.664, -4.389], [-1.265, 5.337, -4.397], [0.001, 6.227, -4.38], [-6.284, 1.782, -4.394], [-6.284, 5.341, -4.383], [-1.272, 1.778, -4.392], [0.0, 0.0, -3.147], [-1.259, 4.451, -3.147], [0.0, 3.561, -3.147], [-1.259, 0.89, -3.147], [-5.036, 0.0, -3.147], [-6.294, 4.451, -3.147], [-5.036, 3.561, -3.147], [-6.294, 0.89, -3.147], [-2.518, 0.0, -3.147], [-3.777, 4.451, -3.147], [-2.518, 3.561, -3.147], [-3.777, 0.89, -3.147], [-6.294, 1.78, -1.888], [0.0, 6.231, -1.888], [-6.294, 5.341, -1.888], [0.0, 2.67, -1.888], [-3.777, 1.78, -1.888], [-5.036, 6.231, -1.888], [-3.777, 5.341, -1.888], [-5.036, 2.67, -1.888], [-1.259, 1.78, -1.888], [-2.518, 6.231, -1.888], [-1.259, 5.341, -1.888], [-2.518, 2.67, -1.888], [-5.036, 3.561, -0.629], [-6.294, 0.89, -0.629], [-5.036, 0.0, -0.629], [-6.294, 4.451, -0.629], [-2.518, 3.561, -0.629], [-3.777, 0.89, -0.629], [-2.518, 0.0, -0.629], [-3.777, 4.451, -0.629], [0.0, 3.561, -0.629], [-1.259, 0.89, -0.629], [0.0, 0.0, -0.629], [-1.259, 4.451, -0.629], [-3.777, 5.341, 0.629], [-5.036, 2.67, 0.629], [-3.777, 1.78, 0.629], [-5.036, 6.231, 0.629], [-1.259, 5.341, 0.629], [-2.518, 2.67, 0.629], [-1.259, 1.78, 0.629], [-2.518, 6.231, 0.629], [-6.294, 5.341, 0.629], [-7.553, 2.67, 0.629], [-6.294, 1.78, 0.629], [-7.553, 6.231, 0.629], [-2.518, 0.0, 1.888], [-3.777, 4.451, 1.888], [-2.518, 3.561, 1.888], [-3.777, 0.89, 1.888], [0.0, 0.0, 1.888], [-1.259, 4.451, 1.888], [0.0, 3.561, 1.888], [-1.259, 0.89, 1.888], [-5.036, 0.0, 1.888], [-6.294, 4.451, 1.888], [-5.036, 3.561, 1.888], [-6.294, 0.89, 1.888], [-1.259, 1.78, 3.147], [-2.518, 6.231, 3.147], [-1.259, 5.341, 3.147], [-2.518, 2.67, 3.147], [-6.294, 1.78, 3.147], [-7.553, 6.231, 3.147], [-6.294, 5.341, 3.147], [-7.553, 2.67, 3.147], [-3.777, 1.78, 3.147], [-5.036, 6.231, 3.147], [-3.777, 5.341, 3.147], [-5.036, 2.67, 3.147], [-3.773, 4.455, 4.389], [-6.3, 4.454, 4.392], [-5.036, 0.001, 4.392], [-1.257, 4.452, 4.405], [-0.002, 3.56, 4.406], [-2.515, 3.562, 4.403], [-6.298, 0.888, 4.402], [-5.036, 3.566, 4.402], [-0.005, 0.0, 4.411], [-3.777, 0.893, 4.409], [-2.519, 7.125, 4.408], [-1.262, 0.893, 4.406], [-6.297, 5.335, 5.639], [-3.774, 5.341, 5.626], [-5.04, 6.23, 5.63], [-7.554, 2.667, 5.67], [-2.514, 6.231, 5.671], [-2.513, 2.667, 5.664], [-1.256, 1.784, 5.665], [-0.004, 6.223, 5.672], [-1.262, 5.335, 5.67], [-6.297, 1.782, 5.664], [-5.034, 2.666, 5.665], [-3.771, 1.784, 5.678], [-3.771, 4.454, 6.859], [-5.039, 0.015, 6.87], [-6.299, 4.448, 6.883], [-2.519, 3.556, 6.918], [-6.303, 0.895, 6.92], [-3.776, 0.893, 6.946], [-7.562, 0.009, 6.945], [-1.261, 0.9, 6.926], [-5.031, 3.559, 6.917], [-7.553, 3.555, 6.936], [-2.513, 0.015, 6.952], [-1.258, 4.444, 6.936], [-3.771, 5.374, 8.039], [-6.304, 5.362, 8.078], [-5.035, 6.232, 8.091], [-1.266, 1.77, 8.191], [-1.255, 5.349, 8.193], [-6.295, 1.78, 8.196], [-0.008, 6.221, 8.224], [-2.513, 6.225, 8.221], [-2.525, 2.654, 8.22], [-7.551, 2.644, 8.246], [-5.033, 2.646, 8.232], [-3.775, 1.78, 8.242], [-5.034, 0.017, 9.23], [-3.794, 4.527, 9.216], [-6.263, 4.519, 9.289], [-5.024, 3.679, 9.375], [-1.269, 0.873, 9.441], [-2.548, 3.626, 9.411], [-6.248, 0.8, 9.432], [-1.255, 4.432, 9.412], [-7.515, 3.627, 9.461], [0.007, 0.027, 9.539], [-3.824, 0.781, 9.53], [-2.523, 7.142, 9.589], [-3.859, 5.41, 10.209], [-6.209, 5.381, 10.311], [-1.286, 1.684, 10.502], [-1.281, 5.08, 10.614], [-6.184, 1.488, 10.629], [-2.705, 3.256, 10.726], [-4.987, 3.535, 10.796], [-3.926, 1.314, 10.875], [-7.408, 3.339, 10.905], [-7.558, 6.913, 11.076], [-2.448, 6.833, 11.104], [-5.07, 2.226, 11.67], [-3.029, 4.816, 11.838], [-7.2, 5.054, 11.939], [-0.183, 1.576, 12.035], [-4.722, 6.261, 12.398], [-3.254, 0.592, 12.791], [-1.486, 5.767, 13.796], [-5.106, 5.562, 13.881], [-5.264, 2.954, 14.249], [-1.506, 3.139, 14.422], [-1.439, 0.524, 15.205], [-5.195, 0.407, 15.258], [-7.125, 5.471, 15.667], [-3.285, 5.467, 15.764], [-7.101, 1.889, 16.638], [-3.33, 1.886, 16.646], [-1.416, 3.98, 17.02], [-5.227, 3.965, 16.95], [-1.411, 6.679, 17.865], [-5.228, 6.664, 17.874], [-1.43, 2.218, 18.699], [-5.213, 2.22, 18.703], [-7.087, 4.335, 19.067], [-3.332, 4.338, 19.054], [-7.098, 0.776, 20.106], [-3.322, 0.774, 20.102], [-1.44, 5.779, 20.454], [-5.201, 5.786, 20.462], [-1.447, 3.091, 21.26], [-5.198, 3.11, 21.306], [-1.436, 0.426, 22.191], [-5.207, 0.442, 22.168], [-7.108, 5.429, 22.486], [-3.313, 5.446, 22.529], [-7.107, 1.92, 23.522], [-3.321, 1.886, 23.552]]}, "structure_relaxed_in_r2scan": {"lattice_angstrom": [[0.0, 7.121, 0.0], [-7.553, 0.0, 0.0], [-1.44, 2.507, 38.023]], "species": ["Si", "Si", "Hf", "Hf", "Si", "Si", "O", "Hf", "Hf", "Hf", "Hf", "O", "O", "O", "O", "O", "O", "O", "O", "O", "O", "O", "C", "C", "C", "C", "C", "C", "C", "C", "C", "C", "C", "C", "C", "C", "C", "C", "C", "C", "C", "C", "C", "C", "C", "C", "C", "C", "C", "C", "C", "C", "C", "C", "C", "C", "C", "C", "C", "C", "C", "C", "C", "C", "C", "C", "C", "C", "C", "C", "C", "C", "C", "C", "C", "C", "C", "C", "C", "C", "C", "C", "C", "C", "C", "C", "C", "C", "C", "C", "C", "C", "C", "C", "C", "C", "C", "C", "C", "C", "C", "C", "C", "C", "C", "C", "C", "C", "C", "C", "C", "C", "C", "C", "C", "C", "C", "C", "C", "C", "C", "C", "C", "C", "C", "C", "C", "C", "C", "C", "C", "C", "C", "C", "C", "C", "C", "C", "C", "C", "C", "C", "C", "C", "C", "C", "C", "C", "C", "C", "C", "C", "C", "C", "C", "C", "C", "C", "C", "C", "C", "C", "C", "C", "C", "C", "C", "C", "C", "C", "C", "C", "C", "C", "C", "C", "C", "C", "C", "C", "C", "C", "C", "C", "C", "C", "C", "C", "C", "C", "C", "C", "C", "C", "C", "C", "C", "C", "C", "C", "C", "C", "O", "O", "O", "O", "O", "O", "O", "O", "O", "O", "O", "Si", "Hf", "Hf", "Hf", "O", "Hf", "Si", "Si", "Hf", "Hf", "Si", "Si", "Hf", "Hf", "Hf", "Hf", "Si", "Si", "Hf", "Hf", "Si", "Si", "Hf", "Hf", "Hf", "Hf", "Si", "Si", "Hf", "Hf", "Si", "Si", "Hf", "Hf", "Hf", "Hf"], "cartesian_positions_angstrom": [[-7.57, 1.416, -14.148], [-3.791, 1.494, -13.98], [-3.871, 4.079, -13.228], [-7.468, 4.186, -13.12], [-3.787, 6.794, -12.418], [-7.548, 6.766, -12.355], [0.052, 1.044, -11.35], [-5.338, 1.678, -10.924], [-2.061, 1.592, -10.799], [-2.163, 5.212, -10.774], [-5.384, 5.228, -10.737], [-2.369, 3.421, -9.814], [-5.28, 7.062, -9.759], [-5.083, 3.434, -9.783], [-2.377, 6.968, -9.75], [-3.785, 1.652, -9.419], [-3.777, 5.282, -9.322], [-7.291, 3.008, -9.329], [-6.53, 1.761, -9.215], [-1.073, 5.266, -9.166], [-6.428, 5.3, -9.106], [-1.253, 1.648, -9.087], [-5.116, 0.117, -8.314], [-2.465, 3.626, -8.288], [-5.025, 3.648, -8.266], [-2.518, 0.035, -8.262], [-3.8, 0.908, -8.266], [-3.753, 4.471, -8.224], [-1.192, 4.447, -8.125], [-6.401, 0.905, -8.07], [-1.259, 0.828, -8.07], [-7.486, 3.58, -8.06], [-6.29, 4.492, -8.058], [-0.019, 0.036, -7.97], [-2.514, 2.656, -7.003], [-5.029, 2.669, -7.003], [-3.779, 1.791, -6.982], [-5.046, 6.239, -6.993], [-2.52, 6.196, -6.995], [-3.778, 5.349, -6.961], [-1.248, 5.328, -6.882], [-6.293, 1.799, -6.871], [0.005, 6.215, -6.871], [-1.267, 1.776, -6.86], [0.005, 2.655, -6.878], [-6.277, 5.359, -6.855], [-2.523, 3.565, -5.699], [-3.774, 0.9, -5.698], [-5.028, 0.017, -5.703], [-5.025, 3.565, -5.692], [-3.778, 4.459, -5.692], [-2.523, 0.004, -5.698], [-1.262, 4.447, -5.647], [-6.29, 0.893, -5.644], [0.004, 3.564, -5.64], [-1.266, 0.89, -5.635], [-6.279, 4.458, -5.636], [-0.001, 0.001, -5.62], [-2.523, 2.67, -4.42], [-5.035, 2.669, -4.419], [-3.778, 1.783, -4.418], [-5.027, 6.235, -4.423], [-3.776, 5.338, -4.416], [-2.524, 6.229, -4.422], [-0.002, 2.668, -4.397], [-1.264, 5.339, -4.396], [0.001, 6.229, -4.389], [-6.291, 1.778, -4.397], [-6.286, 5.342, -4.389], [-1.268, 1.778, -4.392], [0.0, 0.0, -3.147], [-1.259, 4.451, -3.147], [0.0, 3.561, -3.147], [-1.259, 0.89, -3.147], [-5.036, 0.0, -3.147], [-6.294, 4.451, -3.147], [-5.036, 3.561, -3.147], [-6.294, 0.89, -3.147], [-2.518, 0.0, -3.147], [-3.777, 4.451, -3.147], [-2.518, 3.561, -3.147], [-3.777, 0.89, -3.147], [-6.294, 1.78, -1.888], [0.0, 6.231, -1.888], [-6.294, 5.341, -1.888], [0.0, 2.67, -1.888], [-3.777, 1.78, -1.888], [-5.036, 6.231, -1.888], [-3.777, 5.341, -1.888], [-5.036, 2.67, -1.888], [-1.259, 1.78, -1.888], [-2.518, 6.231, -1.888], [-1.259, 5.341, -1.888], [-2.518, 2.67, -1.888], [-5.036, 3.561, -0.629], [-6.294, 0.89, -0.629], [-5.036, 0.0, -0.629], [-6.294, 4.451, -0.629], [-2.518, 3.561, -0.629], [-3.777, 0.89, -0.629], [-2.518, 0.0, -0.629], [-3.777, 4.451, -0.629], [0.0, 3.561, -0.629], [-1.259, 0.89, -0.629], [0.0, 0.0, -0.629], [-1.259, 4.451, -0.629], [-3.777, 5.341, 0.629], [-5.036, 2.67, 0.629], [-3.777, 1.78, 0.629], [-5.036, 6.231, 0.629], [-1.259, 5.341, 0.629], [-2.518, 2.67, 0.629], [-1.259, 1.78, 0.629], [-2.518, 6.231, 0.629], [-6.294, 5.341, 0.629], [-7.553, 2.67, 0.629], [-6.294, 1.78, 0.629], [-7.553, 6.231, 0.629], [-2.518, 0.0, 1.888], [-3.777, 4.451, 1.888], [-2.518, 3.561, 1.888], [-3.777, 0.89, 1.888], [0.0, 0.0, 1.888], [-1.259, 4.451, 1.888], [0.0, 3.561, 1.888], [-1.259, 0.89, 1.888], [-5.036, 0.0, 1.888], [-6.294, 4.451, 1.888], [-5.036, 3.561, 1.888], [-6.294, 0.89, 1.888], [-1.259, 1.78, 3.147], [-2.518, 6.231, 3.147], [-1.259, 5.341, 3.147], [-2.518, 2.67, 3.147], [-6.294, 1.78, 3.147], [-7.553, 6.231, 3.147], [-6.294, 5.341, 3.147], [-7.553, 2.67, 3.147], [-3.777, 1.78, 3.147], [-5.036, 6.231, 3.147], [-3.777, 5.341, 3.147], [-5.036, 2.67, 3.147], [-3.776, 4.452, 4.393], [-6.297, 4.45, 4.396], [-5.036, 0.002, 4.397], [-1.262, 4.454, 4.41], [-0.004, 3.564, 4.407], [-2.519, 3.561, 4.404], [-6.296, 0.892, 4.405], [-5.036, 3.559, 4.405], [-0.002, 0.001, 4.411], [-3.774, 0.891, 4.411], [-2.514, 7.124, 4.412], [-1.257, 0.893, 4.407], [-6.298, 5.336, 5.641], [-3.774, 5.336, 5.635], [-5.036, 6.23, 5.637], [-7.557, 2.671, 5.674], [-2.518, 6.234, 5.678], [-2.51, 2.673, 5.67], [-1.257, 1.78, 5.664], [-0.001, 6.232, 5.677], [-1.26, 5.343, 5.672], [-6.297, 1.788, 5.662], [-5.031, 2.668, 5.676], [-3.767, 1.786, 5.677], [-3.767, 4.449, 6.872], [-5.037, 0.017, 6.876], [-6.296, 4.446, 6.888], [-2.515, 3.55, 6.933], [-6.293, 0.905, 6.919], [-3.778, 0.901, 6.951], [-7.554, 0.019, 6.948], [-1.258, 0.901, 6.925], [-5.03, 3.557, 6.93], [-7.552, 3.556, 6.947], [-2.513, 0.02, 6.96], [-1.258, 4.45, 6.937], [-3.77, 5.375, 8.046], [-6.297, 5.357, 8.081], [-5.032, 6.236, 8.097], [-1.264, 1.755, 8.192], [-1.253, 5.356, 8.192], [-6.288, 1.773, 8.198], [0.002, 6.219, 8.216], [-2.512, 6.232, 8.227], [-2.521, 2.647, 8.227], [-7.551, 2.637, 8.256], [-5.032, 2.655, 8.255], [-3.78, 1.779, 8.258], [-5.031, -0.002, 9.257], [-3.803, 4.539, 9.228], [-6.277, 4.524, 9.3], [-5.03, 3.692, 9.405], [-1.262, 0.865, 9.451], [-2.549, 3.645, 9.398], [-6.261, 0.804, 9.436], [-1.252, 4.448, 9.411], [-7.525, 3.628, 9.476], [0.009, 0.013, 9.534], [-3.817, 0.794, 9.548], [-2.524, 7.141, 9.612], [-3.856, 5.44, 10.209], [-6.222, 5.415, 10.293], [-1.259, 1.701, 10.472], [-1.29, 5.112, 10.594], [-6.211, 1.541, 10.582], [-2.695, 3.273, 10.694], [-4.982, 3.558, 10.827], [-3.95, 1.327, 10.866], [-7.434, 3.378, 10.926], [-7.554, 6.943, 11.1], [-2.454, 6.86, 11.13], [-5.107, 2.21, 11.681], [-3.05, 4.791, 11.86], [-7.204, 5.085, 11.952], [-0.222, 1.601, 12.067], [-4.711, 6.197, 12.443], [-3.249, 0.612, 12.809], [-1.481, 5.77, 13.827], [-5.111, 5.501, 13.919], [-5.25, 2.909, 14.305], [-1.637, 3.118, 14.471], [-1.452, 0.524, 15.264], [-5.21, 0.348, 15.317], [-7.14, 5.435, 15.696], [-3.288, 5.476, 15.821], [-7.109, 1.868, 16.682], [-3.362, 1.83, 16.699], [-1.432, 3.969, 17.082], [-5.238, 3.941, 17.019], [-1.405, 6.647, 17.921], [-5.25, 6.627, 17.931], [-1.455, 2.164, 18.756], [-5.229, 2.172, 18.772], [-7.114, 4.288, 19.119], [-3.341, 4.287, 19.121], [-7.109, 0.723, 20.173], [-3.337, 0.721, 20.184], [-1.455, 5.733, 20.526], [-5.22, 5.731, 20.532], [-1.461, 3.064, 21.341], [-5.211, 3.083, 21.391], [-1.449, 0.406, 22.263], [-5.224, 0.419, 22.235], [-7.129, 5.381, 22.597], [-3.326, 5.4, 22.614], [-7.11, 1.895, 23.651], [-3.33, 1.89, 23.66]]}}], "notes_on_the_results": {"notes": ["in cell 1 some or most of the terminating atoms have left the carbon, so the face is no longer as it's named", "the search could add or remove atoms at the chemical potentials given, as if from a reservoir, and the interface energy includes what that gained; had the two crystals been their only source, with pure elements left over, the same cells would give −2.73 J/m², or less if those elements reacted in turn"]}, "run_times": ["structure search with the learned potential PET-MAD, 2 runs (231 to 249 atoms): 976 to 1,192 s each on 16 vCPUs (Intel Xeon).", "r²SCAN relaxation in our DFT code (249 atoms): 621 s on 16 vCPUs (AMD EPYC).", "r²SCAN single point in our DFT code (249 atoms): 961 s on 16 vCPUs (AMD EPYC)."]}